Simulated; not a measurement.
{"formula": "AgZnPO4", "space_group": "P2_1", "property": "doping limits", "method": {"name": "r²SCAN supercells of the charged native defects, at one k-point, corrected for their size, and set against HSE06's band edges", "program": "VASP 6.6.1, with our DFT code for the band edges and the permittivity, and pydefect 0.10.1 for the correction", "known_error": "Where two crystals' limits differed by 0.75 eV or more, the one with the lower value had reached the higher measured carrier density in 26 of 26 p-type pairs, mostly against three oxides, and 36 of 47 n-type ones, and in wide gaps the limits can be too hopeful by 0.7 eV or more."}, "notes": ["The limits are from vacancies of Ag, Zn, P and O; the vacancy of a whole PO₄ ion; interstitial Ag, Zn, P and O; the antisites O on Ag, O on Zn, O on P, Ag on O, Zn on O, Zn on Ag, P on O, P on Ag, P on Zn, Ag on Zn and Zn on P. Of the sites of O, only three were calculated. Net charges are in brackets, with any spin. With its electrons paired, each is taken at its usual charges, or, if it has none, at growing charges of both signs, up to one that is too great for it, and beyond 4 only as far as its ions' full charges lead. Unpaired electrons are tried where one of those states has a level for them. A listed state needn't be the defect's stable one anywhere in the gap, and at a high charge may include carriers that the host traps beside it. No molecular ion was calculated as an interstitial. The supercell has 56 atoms, and its images lie 9.7 Å apart. There, at one mean-value k-point, away from Γ, VASP relaxed 188 defect structures with PBEsol, and then, with r²SCAN, each defect's best at each charge that it held. A relaxation stops, often at its first step in the second functional, once it is predicted to gain under 4 meV more in the first or 8 meV in the second, and that gain is counted. One that runs out of steps may have up to 50 meV left. The size correction (after Kumagai and Oba) uses a static permittivity of 8.0 to 8.6 by axis.", "A limit is the Fermi level at which the first of these native defects costs nothing, and says nothing of whether a dopant dissolves or is shallow.", "The remaining notes are on the crystal's structure and ground state.", "r²SCAN puts Cu's and Ag's filled d levels too high, so such a compound's gap is typically 0.8 to 1.5 eV too narrow, and can close."], "caution": "Some of these results are doubtful; see the notes after them.", "values": {"host_band_gap_eV": 3.89, "p_type_limit_above_valence_band_eV": 1.0, "n_type_limit_below_conduction_band_eV": 1.64, "growth_for_these_limits": "the one that needs the least gas", "are_only_lower_bounds": true}, "structure": {"cell": {"a": 5.009, "b": 8.322, "c": 8.889, "beta": 90.42}, "sites": [["Ag", "2a", 0.0392, 0, -0.0018], ["Ag", "2a", 0.459, 0.0055, 0.5073], ["Zn", "2a", 0.0555, 0.6927, 0.6689], ["Zn", "2a", 0.4785, 0.6879, 0.171], ["P", "2a", 0.0211, 0.3098, 0.6652], ["P", "2a", 0.4368, 0.2979, 0.1655], ["O", "2a", 0.1574, 0.7789, 0.474], ["O", "2a", 0.1641, 0.8195, 0.1967], ["O", "2a", 0.1734, 0.4703, 0.6519], ["O", "2a", 0.2301, 0.1745, 0.6821], ["O", "2a", 0.2565, 0.798, 0.8266], ["O", "2a", 0.3243, 0.2101, 0.3039], ["O", "2a", 0.3289, 0.4717, 0.163], ["O", "2a", 0.3403, 0.2139, 0.0199]], "relaxed_in": "r²SCAN", "starting_structure": "a calculated one from the Alexandria database"}, "ground_state": {"method": "r²SCAN", "program": "our DFT code", "energy_above_hull_meV_per_atom": 9, "magnetic_order": "none"}, "notes_on_the_results": {"notes": ["Aligned by the mean electrostatic potential, HSE06's valence-band top lies 0.95 eV below r²SCAN's, and its conduction-band bottom 0.48 eV above r²SCAN's, whose gap is 2.46 eV with the supercell's settings. The chemical potentials are bounded by the crystal's competing phases, calculated in our DFT code with r²SCAN at 0 K, and by O₂ at 1000 K and 1 bar, with free energies from CODATA and the NIST-JANAF tables. Any lower form of its own formula is ignored.", "p-type limit: 1.00 eV, counted from the valence-band top into the gap. With the Fermi level there, Zn on Ag (+) costs nothing. This is with chemical potentials, counted from the elements at 0 K, of 0.00 eV for Ag, −2.66 eV for Zn, −5.72 eV for P and −1.04 eV for O, in equilibrium with elemental Ag, solid Ag₃PO₄ (structure by analogy), solid Zn₃(PO₄)₂ from the Materials Project and solid Zn₂P₂O₇ from the Materials Project. By these energies the crystal can't form from O₂ at 1000 K and 1 bar (−1.10 eV for O), so the growth that needs the least of that gas is taken, whether or not it is the best. For p-type doping it is usually the worst. The limit depends on how stable solid Ag₃PO₄ really is, for which only a predicted structure was used.", "In that growth, with the Fermi level at the valence-band top, the formation energies, in the order in which the donors would pin it, are −1.00 eV for Zn on Ag (+), −0.88 eV for interstitial Ag (+), −1.39 eV for interstitial Zn (2+), −0.85 eV for P on Zn (3+), 0.01 eV for Ag on O (3+), 0.12 eV for the PO₄ vacancy (3+), 0.23 eV for the O vacancy (2+), 0.49 eV for Ag on O (2+, spin 1/2), 1.60 eV for Zn on O (2+), 1.41 eV for Ag on O (+), 5.78 eV for P on O (3+), 4.99 eV for O on Ag (+), 6.91 eV for O on P (+, spin 1) and 7.76 eV for P on O (+). For interstitial P (5+), O on Zn (2+), P on O (2+) and P on Ag (4+) there is only a rough estimate from PBEsol, by which each would pin the Fermi level later. Zn on Ag (+) has 4 O at 2.01 to 2.05 Å, where Ag had 4 O at 2.34 to 2.52 Å, and lies 0.4 Å off the site.", "n-type limit: 1.64 eV, counted from the conduction-band bottom into the gap. With the Fermi level there, the Ag vacancy (−) costs nothing. This is in the same growth. The limit depends on how stable solid Ag₃PO₄ really is, for which only a predicted structure was used.", "In that growth, with the Fermi level at the conduction-band bottom, the formation energies, in the order in which the acceptors would pin it, are −1.64 eV for the Ag vacancy (−), −2.22 eV for the Zn vacancy (2−), −1.09 eV for Ag on Zn (−), −0.39 eV for the Zn vacancy (−, spin 1/2), −0.34 eV for interstitial O (2−), 1.36 eV for Zn on P (3−), 1.01 eV for O on Zn (2−), 0.97 eV for interstitial O (−, spin 1/2), 2.01 eV for Zn on P (2−, spin 1/2), 1.44 eV for O on Ag (−), 2.34 eV for O on Zn (−, spin 1/2), 4.98 eV for O on P (2−, spin 1/2), 6.28 eV for Zn on O (2−), 3.91 eV for Ag on O (−), 6.27 eV for O on P (−, spin 1), 6.69 eV for Zn on O (−, spin 1/2) and 7.46 eV for P on O (−). For the P vacancy (5−), O on Ag (3−), a lower form of O on Zn (2−), O on Zn (4−), O on P (3−), O on P (5−), O on P (7−), Ag on O (3−), Zn on O (4−), a lower form of Zn on P (3−) and P on O (3−) there is only a rough estimate from PBEsol, by which each would pin the Fermi level later. Around the Ag vacancy (−), its 4 nearest O (at first 2.35 to 2.57 Å away) move about 0.1 Å outwards.", "HSE06 often falls short in a gap this wide. DD-RSH-CAM, a hybrid whose exact exchange follows the crystal's screening in r²SCAN, puts the band edges 6.2 eV apart, by our DFT code and without spin–orbit coupling. In oxides that is often 0.5 eV or more too wide. With its edges in place of HSE06's, the same defects would give a p-type limit of 2.69 eV and an n-type limit of 2.23 eV. That can't be trusted across so large a difference, but the limits from HSE06 are probably too hopeful.", "The O vacancy (3+), the O vacancy (+), interstitial Zn (3+), O on Ag (3+), O on Ag (2+), O on Zn (4+), O on Zn (3+), O on P (3+), O on P (2+), Zn on O (4+), Zn on O (3+), P on O (5+) and P on O (4+) are left out, since each doesn't hold that charge here, and takes electrons from the valence band or from distant atoms. Whether a defect holds a charge was tested only in PBEsol or r²SCAN, so a state that is left out might be held with the Fermi level between r²SCAN's band edge and HSE06's. A hole or an electron in a wide orbital that is made of a band's own states is taken to move with that band's edge from r²SCAN to HSE06. The formation energies above include that change, which is 1.89 eV for O on Ag (+).", "A self-trapped hole in the perfect crystal, which isn't counted here, costs nothing with the Fermi level 1.08 eV above the valence-band top, so by this method it pins the Fermi level there first.", "The remaining notes are on the crystal's structure and ground state.", "The crystal lies 9 meV per atom above another structure of this formula, a measured one (COD 2228075) in space group P2_1/c."]}, "run_times": {"this_property": ["Our DFT code, r²SCAN single point (28 atoms, 24 k-points): 37 s on 4 vCPUs (Intel Xeon).", "Our DFT code, HSE06 single point with band energies (28 atoms, 45 k-points, bands at 4 k-points): 10 min on 16 vCPUs (Intel Xeon).", "Our DFT code, r²SCAN single point with band energies (28 atoms, 54 k-points, bands at 4 k-points): 16 s on 16 vCPUs (Intel Xeon).", "Our DFT code, r²SCAN DFPT Γ-point phonons, permittivity and Born charges with their ground state (28 atoms, 54 k-points, further k-points of its own for the field's response): 5.4 min on 16 vCPUs (Intel Xeon).", "pydefect, finite-size charge corrections, 222 runs: 1 to 3 s each on 4 vCPUs, summing to 7.8 min.", "Our DFT code, r²SCAN DFPT permittivity and Born charges with their ground state (28 atoms, 54 k-points, further k-points of its own for the field's response): 1.9 min on 16 vCPUs (Intel Xeon).", "Our DFT code, RPA@r²SCAN dielectric matrix at one q-point with its ground state (28 atoms, 2 k-points, 1,546 empty bands, 150 eV screening cutoff): 1.8 min on 16 vCPUs (Intel Xeon).", "Our DFT code, DD-RSH-CAM single point (28 atoms, 45 k-points): 5.7 min on 16 vCPUs (Intel Xeon).", "Our DFT code, DD-RSH-CAM's screened stand-in single point with band energies (28 atoms, 45 k-points, bands at 4 k-points): 6.3 min on 16 vCPUs (Intel Xeon).", "Its runs, timed or not, include those on the perfect crystal, and any on an element, but not those behind its hull of competing phases."]}}